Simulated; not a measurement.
{"series": "dissociative adsorption, as the site changes (reaction: GeH₃SiH₃(g) → GeH₂SiH₃* + H*; crystal: Ge; face: (001)-2×1; cover of the other sites: none)", "what_changes": "the site", "about": "These values are gathered from the members' own records, and the series may have further members that aren't given here. A pair of members is compared in the methods that have both. The methods disagree on it if two put it in opposite orders, each by more than any stated margin, and it's otherwise too close to tell if one is within that margin. Signs are counted likewise. A percentage is null where the mean size is within the margin. Agreement between methods doesn't show that they're right.", "quantities": [{"quantity": "the barrier from the lowest earlier minimum on the surface to the saddle, in eV", "methods_and_checks": ["Plane-wave PAW DFT on slabs in the DFT code, with no zero-point terms. A learned potential proposed the structures, r²SCAN+rVV10 converged them, and any other method is a single point on those. This sort of step missed our check against measurements. Against 3 measured activation energies of hydrides' and HCl's sticking on Si(001) and Ge(001), with zero-point terms added and the lowest of our mechanisms for each, r²SCAN+rVV10 was off by 0.33 eV on average (98% of their mean size), and too low in each. On the same structures the error was 0.26 eV (77%) in HSE06-D3(BJ), 0.21 eV (62%) in rev-vdW-DF2, 0.19 eV (57%) in RPBE. An apparent activation energy of sticking is only a rough measure of the saddle's energy from the gas. RPBE has no dispersion term, so can put a state that dispersion binds, as it does a large adsorbed molecule, far too high. The methods' agreement is therefore also counted without it."], "members": [{"member": "at neighbouring atoms of two dimers in one row (bare Ge and bare Ge)", "note": "Its own record lists a doubt.", "r²SCAN+rVV10": 0.52, "HSE06-D3(BJ)": 0.67, "rev-vdW-DF2": 0.57, "RPBE": 0.53}, {"member": "at the two atoms of one dimer (bare Ge and bare Ge)", "r²SCAN+rVV10": 0.55, "HSE06-D3(BJ)": 0.65, "rev-vdW-DF2": 0.61, "RPBE": 0.49}], "agreement": {"margin": 0.03, "all methods but RPBE": {"on_each_member's_sign": {"agree": 2, "disagree": 0}, "on_each_pair's_order": {"agree": 0, "disagree": 0, "too_close_to_tell": 1}}, "all methods": {"on_each_member's_sign": {"agree": 2, "disagree": 0}, "on_each_pair's_order": {"agree": 0, "disagree": 1}}, "HSE06-D3(BJ) against r²SCAN+rVV10": {"on_each_member's_sign": {"agree": 2, "disagree": 0}, "on_each_pair's_order": {"agree": 0, "disagree": 0, "too_close_to_tell": 1}, "mean_difference": 0.125, "mean_absolute_difference_as_percent_of_the_mean_size": 23.4, "mean_absolute_difference_in_changes_between_members_as_percent_of_their_mean_size": 166.7}, "rev-vdW-DF2 against r²SCAN+rVV10": {"on_each_member's_sign": {"agree": 2, "disagree": 0}, "on_each_pair's_order": {"agree": 0, "disagree": 0, "too_close_to_tell": 1}, "mean_difference": 0.055, "mean_absolute_difference_as_percent_of_the_mean_size": 10.3, "mean_absolute_difference_in_changes_between_members_as_percent_of_their_mean_size": 33.3}, "RPBE against r²SCAN+rVV10": {"on_each_member's_sign": {"agree": 2, "disagree": 0}, "on_each_pair's_order": {"agree": 0, "disagree": 0, "too_close_to_tell": 1}, "mean_difference": -0.025, "mean_absolute_difference_as_percent_of_the_mean_size": 6.5, "mean_absolute_difference_in_changes_between_members_as_percent_of_their_mean_size": 233.3}}}, {"quantity": "the largest rise on the whole way from the reactants to the products, any desorption included, in eV", "methods_and_checks": ["Plane-wave PAW DFT on slabs in the DFT code, with no zero-point terms. A learned potential proposed the structures, r²SCAN+rVV10 converged them, and any other method is a single point on those. This sort of step missed our check against measurements. Against 3 measured activation energies of hydrides' and HCl's sticking on Si(001) and Ge(001), with zero-point terms added and the lowest of our mechanisms for each, r²SCAN+rVV10 was off by 0.33 eV on average (98% of their mean size), and too low in each. On the same structures the error was 0.26 eV (77%) in HSE06-D3(BJ), 0.21 eV (62%) in rev-vdW-DF2, 0.19 eV (57%) in RPBE. An apparent activation energy of sticking is only a rough measure of the saddle's energy from the gas. RPBE has no dispersion term, so can put a state that dispersion binds, as it does a large adsorbed molecule, far too high. The methods' agreement is therefore also counted without it."], "members": [{"member": "at neighbouring atoms of two dimers in one row (bare Ge and bare Ge)", "note": "Its own record lists a doubt.", "r²SCAN+rVV10": 0.52, "HSE06-D3(BJ)": 0.67, "rev-vdW-DF2": 0.57, "RPBE": 0.72}, {"member": "at the two atoms of one dimer (bare Ge and bare Ge)", "r²SCAN+rVV10": 0.55, "HSE06-D3(BJ)": 0.65, "rev-vdW-DF2": 0.61, "RPBE": 0.68}], "agreement": {"margin": 0.03, "all methods but RPBE": {"on_each_member's_sign": {"agree": 2, "disagree": 0}, "on_each_pair's_order": {"agree": 0, "disagree": 0, "too_close_to_tell": 1}}, "all methods": {"on_each_member's_sign": {"agree": 2, "disagree": 0}, "on_each_pair's_order": {"agree": 0, "disagree": 1}}, "HSE06-D3(BJ) against r²SCAN+rVV10": {"on_each_member's_sign": {"agree": 2, "disagree": 0}, "on_each_pair's_order": {"agree": 0, "disagree": 0, "too_close_to_tell": 1}, "mean_difference": 0.125, "mean_absolute_difference_as_percent_of_the_mean_size": 23.4, "mean_absolute_difference_in_changes_between_members_as_percent_of_their_mean_size": 166.7}, "rev-vdW-DF2 against r²SCAN+rVV10": {"on_each_member's_sign": {"agree": 2, "disagree": 0}, "on_each_pair's_order": {"agree": 0, "disagree": 0, "too_close_to_tell": 1}, "mean_difference": 0.055, "mean_absolute_difference_as_percent_of_the_mean_size": 10.3, "mean_absolute_difference_in_changes_between_members_as_percent_of_their_mean_size": 33.3}, "RPBE against r²SCAN+rVV10": {"on_each_member's_sign": {"agree": 2, "disagree": 0}, "on_each_pair's_order": {"agree": 0, "disagree": 0, "too_close_to_tell": 1}, "mean_difference": 0.165, "mean_absolute_difference_as_percent_of_the_mean_size": 30.8, "mean_absolute_difference_in_changes_between_members_as_percent_of_their_mean_size": 233.3}}}, {"quantity": "the saddle's energy from the gas, in eV", "methods_and_checks": ["Plane-wave PAW DFT on slabs in the DFT code, with no zero-point terms. A learned potential proposed the structures, r²SCAN+rVV10 converged them, and any other method is a single point on those. This sort of step missed our check against measurements. Against 3 measured activation energies of hydrides' and HCl's sticking on Si(001) and Ge(001), with zero-point terms added and the lowest of our mechanisms for each, r²SCAN+rVV10 was off by 0.33 eV on average (98% of their mean size), and too low in each. On the same structures the error was 0.26 eV (77%) in HSE06-D3(BJ), 0.21 eV (62%) in rev-vdW-DF2, 0.19 eV (57%) in RPBE. An apparent activation energy of sticking is only a rough measure of the saddle's energy from the gas. RPBE has no dispersion term, so can put a state that dispersion binds, as it does a large adsorbed molecule, far too high. The methods' agreement is therefore also counted without it."], "members": [{"member": "at neighbouring atoms of two dimers in one row (bare Ge and bare Ge)", "note": "Its own record lists a doubt.", "r²SCAN+rVV10": -0.09, "HSE06-D3(BJ)": -0.11, "rev-vdW-DF2": 0.05, "RPBE": 0.72}, {"member": "at the two atoms of one dimer (bare Ge and bare Ge)", "r²SCAN+rVV10": -0.06, "HSE06-D3(BJ)": -0.13, "rev-vdW-DF2": 0.1, "RPBE": 0.68}], "agreement": {"margin": 0.03, "all methods but RPBE": {"on_each_member's_sign": {"agree": 0, "disagree": 2}, "on_each_pair's_order": {"agree": 0, "disagree": 0, "too_close_to_tell": 1}}, "all methods": {"on_each_member's_sign": {"agree": 0, "disagree": 2}, "on_each_pair's_order": {"agree": 0, "disagree": 1}}, "HSE06-D3(BJ) against r²SCAN+rVV10": {"on_each_member's_sign": {"agree": 2, "disagree": 0}, "on_each_pair's_order": {"agree": 0, "disagree": 0, "too_close_to_tell": 1}, "mean_difference": -0.045, "mean_absolute_difference_as_percent_of_the_mean_size": 60.0, "mean_absolute_difference_in_changes_between_members_as_percent_of_their_mean_size": null}, "rev-vdW-DF2 against r²SCAN+rVV10": {"on_each_member's_sign": {"agree": 0, "disagree": 2}, "on_each_pair's_order": {"agree": 0, "disagree": 0, "too_close_to_tell": 1}, "mean_difference": 0.15, "mean_absolute_difference_as_percent_of_the_mean_size": 200.0, "mean_absolute_difference_in_changes_between_members_as_percent_of_their_mean_size": null}, "RPBE against r²SCAN+rVV10": {"on_each_member's_sign": {"agree": 0, "disagree": 2}, "on_each_pair's_order": {"agree": 0, "disagree": 0, "too_close_to_tell": 1}, "mean_difference": 0.775, "mean_absolute_difference_as_percent_of_the_mean_size": 1033.3, "mean_absolute_difference_in_changes_between_members_as_percent_of_their_mean_size": null}}}, {"quantity": "the adsorption energy, in eV", "methods_and_checks": ["Plane-wave PAW DFT on slabs in the DFT code, with no zero-point terms. A learned potential proposed the structures, r²SCAN+rVV10 converged them, and any other method is a single point on those. This sort of step missed our check against measurements. Against 3 measured activation energies of hydrides' and HCl's sticking on Si(001) and Ge(001), with zero-point terms added and the lowest of our mechanisms for each, r²SCAN+rVV10 was off by 0.33 eV on average (98% of their mean size), and too low in each. On the same structures the error was 0.26 eV (77%) in HSE06-D3(BJ), 0.21 eV (62%) in rev-vdW-DF2, 0.19 eV (57%) in RPBE. An apparent activation energy of sticking is only a rough measure of the saddle's energy from the gas. RPBE has no dispersion term, so can put a state that dispersion binds, as it does a large adsorbed molecule, far too high. The methods' agreement is therefore also counted without it."], "members": [{"member": "at neighbouring atoms of two dimers in one row (bare Ge and bare Ge)", "note": "Its own record lists a doubt.", "r²SCAN+rVV10": -0.61, "HSE06-D3(BJ)": -0.78, "rev-vdW-DF2": -0.52, "RPBE": 0.19}, {"member": "at the two atoms of one dimer (bare Ge and bare Ge)", "r²SCAN+rVV10": -0.61, "HSE06-D3(BJ)": -0.78, "rev-vdW-DF2": -0.51, "RPBE": 0.19}], "agreement": {"margin": 0.03, "all methods but RPBE": {"on_each_member's_sign": {"agree": 2, "disagree": 0}, "on_each_pair's_order": {"agree": 0, "disagree": 0, "too_close_to_tell": 1}}, "all methods": {"on_each_member's_sign": {"agree": 0, "disagree": 2}, "on_each_pair's_order": {"agree": 0, "disagree": 0, "too_close_to_tell": 1}}, "HSE06-D3(BJ) against r²SCAN+rVV10": {"on_each_member's_sign": {"agree": 2, "disagree": 0}, "on_each_pair's_order": {"agree": 0, "disagree": 0, "too_close_to_tell": 1}, "mean_difference": -0.17, "mean_absolute_difference_as_percent_of_the_mean_size": 27.9, "mean_absolute_difference_in_changes_between_members_as_percent_of_their_mean_size": null}, "rev-vdW-DF2 against r²SCAN+rVV10": {"on_each_member's_sign": {"agree": 2, "disagree": 0}, "on_each_pair's_order": {"agree": 0, "disagree": 0, "too_close_to_tell": 1}, "mean_difference": 0.095, "mean_absolute_difference_as_percent_of_the_mean_size": 15.6, "mean_absolute_difference_in_changes_between_members_as_percent_of_their_mean_size": null}, "RPBE against r²SCAN+rVV10": {"on_each_member's_sign": {"agree": 0, "disagree": 2}, "on_each_pair's_order": {"agree": 0, "disagree": 0, "too_close_to_tell": 1}, "mean_difference": 0.8, "mean_absolute_difference_as_percent_of_the_mean_size": 131.1, "mean_absolute_difference_in_changes_between_members_as_percent_of_their_mean_size": null}}}, {"quantity": "the reaction energy, in eV", "methods_and_checks": ["Plane-wave PAW DFT on slabs in the DFT code, with no zero-point terms. A learned potential proposed the structures, r²SCAN+rVV10 converged them, and any other method is a single point on those. This sort of step missed our check against measurements. Against 3 measured activation energies of hydrides' and HCl's sticking on Si(001) and Ge(001), with zero-point terms added and the lowest of our mechanisms for each, r²SCAN+rVV10 was off by 0.33 eV on average (98% of their mean size), and too low in each. On the same structures the error was 0.26 eV (77%) in HSE06-D3(BJ), 0.21 eV (62%) in rev-vdW-DF2, 0.19 eV (57%) in RPBE. An apparent activation energy of sticking is only a rough measure of the saddle's energy from the gas. RPBE has no dispersion term, so can put a state that dispersion binds, as it does a large adsorbed molecule, far too high. The methods' agreement is therefore also counted without it."], "members": [{"member": "at neighbouring atoms of two dimers in one row (bare Ge and bare Ge)", "note": "Its own record lists a doubt.", "r²SCAN+rVV10": -1.73, "HSE06-D3(BJ)": -1.85, "rev-vdW-DF2": -1.36, "RPBE": -0.68}, {"member": "at the two atoms of one dimer (bare Ge and bare Ge)", "r²SCAN+rVV10": -1.92, "HSE06-D3(BJ)": -2.09, "rev-vdW-DF2": -1.55, "RPBE": -0.9}], "agreement": {"margin": 0.03, "all methods but RPBE": {"on_each_member's_sign": {"agree": 2, "disagree": 0}, "on_each_pair's_order": {"agree": 1, "disagree": 0}}, "all methods": {"on_each_member's_sign": {"agree": 2, "disagree": 0}, "on_each_pair's_order": {"agree": 1, "disagree": 0}}, "HSE06-D3(BJ) against r²SCAN+rVV10": {"on_each_member's_sign": {"agree": 2, "disagree": 0}, "on_each_pair's_order": {"agree": 1, "disagree": 0}, "mean_difference": -0.145, "mean_absolute_difference_as_percent_of_the_mean_size": 7.9, "mean_absolute_difference_in_changes_between_members_as_percent_of_their_mean_size": 26.3}, "rev-vdW-DF2 against r²SCAN+rVV10": {"on_each_member's_sign": {"agree": 2, "disagree": 0}, "on_each_pair's_order": {"agree": 1, "disagree": 0}, "mean_difference": 0.37, "mean_absolute_difference_as_percent_of_the_mean_size": 20.3, "mean_absolute_difference_in_changes_between_members_as_percent_of_their_mean_size": 0.0}, "RPBE against r²SCAN+rVV10": {"on_each_member's_sign": {"agree": 2, "disagree": 0}, "on_each_pair's_order": {"agree": 1, "disagree": 0}, "mean_difference": 1.03, "mean_absolute_difference_as_percent_of_the_mean_size": 56.7, "mean_absolute_difference_in_changes_between_members_as_percent_of_their_mean_size": 15.8}}}]}